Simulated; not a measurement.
{"formula": "MnInAlSe4", "space_group": "I-4", "property": "magnetic ground state among collinear orders", "method": {"name": "r²SCAN+rVV10", "program": "dft", "known_error": "On insulators without a U in our tests, it told rightly whether a magnet has a net moment or is an antiferromagnet in 124 of 135, missed measured ordered moments by 0.4 μB on average, and gave an order to 9 of 22 that really have none. Its competing phases and elements may have used one too. Put on one zero, their energies agreed within 0.13 meV per atom in nine of ten, but about one magnetic run in fifty ended in another state."}, "notes": ["The moments are spins alone, and a site's is that within a sphere whose radius is about 0.4 of its atom's shortest bond.", "Without a U, the gap in r²SCAN+rVV10 of a compound with moments on an open d shell can be several times too narrow."], "caution": "Some of these results are doubtful; see the notes after them.", "values": {"magnetic_order": "antiferromagnetic", "kind_of_order_is_decided_in_this_method": true, "net_moment_μB_per_formula_unit": 0.0, "site_moments_μB": {"Mn": [4.29, -4.29]}, "list_of_orders": [{"order": "the ground state's order (spins opposed in half of the Mn–Mn pairs at 5.82 Å and half at 6.84 Å)", "energy_meV_per_magnetic_atom": -7.6}, {"order": "spins opposed in all of the Mn–Mn pairs at 5.82 Å and half at 6.84 Å", "energy_meV_per_magnetic_atom": -2.7}, {"order": "spins opposed in none of the Mn–Mn pairs at 5.82 Å and all at 6.84 Å", "energy_meV_per_magnetic_atom": -2.7}, {"order": "parallel spins", "energy_meV_per_magnetic_atom": 0}]}, "structure": {"cell": {"a": 5.818, "c": 10.932}, "sites": [["Mn", "2a", 0, 0, 0], ["In", "2b", 0, 0, 0.5], ["Al", "2c", 0, 0.5, 0.25], ["Se", "8g", 0.2473, 0.2433, 0.1401]], "relaxed_in": "r²SCAN+rVV10", "starting_structure": "a calculated one, made by putting other elements into a structure from the Materials Project or the Crystallography Open Database and relaxing it with the learned potential PET-OMat"}, "ground_state": {"method": "r²SCAN+rVV10", "program": "dft", "energy_above_hull_meV_per_atom": 0}, "notes_on_the_results": {"notes": ["By their coarse meshes of k-points, the list's energies can be several meV off.", "Spins are opposed in half of the Mn–Mn pairs at 5.82 Å and in half at 6.84 Å. The spins form alternating (101) layers, 5.1 Å apart.", "This is the lowest state found from four collinear starts. The list's distances and energies, per Mn, are from rougher runs with fewer k-points, on the structure relaxed from parallel spins. With the full k-points, and relaxed only where that promised a gain, this state lies 7.4 meV per Mn below parallel spins. Relaxing this order promised next to no gain, so its structure is the one to which the parallel start relaxed."]}}